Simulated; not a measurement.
{"material": "amorphous SiO₂/largely crystalline HfO₂ with an oxide layer of 50% Po and 50% Ti", "family": "dipole layers between amorphous silica and largely crystalline hafnia", "design": {"dopant": "Po", "codopant": "Ti", "share": 50}, "added_cations_1e14_per_cm2": {"Po": 3.63, "Ti": 3.63}, "method": "Learned potentials made this structure. NEP89 quenched the two films, and PET-MAD relaxed them, and then, with every mass set to 25 u, melted the middle of the stack at 5000 K, held it at 3200 K for 4.5 ps, cooled it to 1400 K in 9 ps and then to 100 K, and relaxed it. r²SCAN at 500 eV (PAW, Γ point, dipole correction) then relaxed it for up to 12 steps, towards 0.12 eV/Å. Atoms tagged 0 stayed where the potentials put them, and those tagged 2 moved as one body. The undoped stacks' and crystalline oxides' values were calculated beforehand in the DFT code, with the same PAW files. A threshold shift is the vacuum step of a blank, which is the same stack with a layer of HfO₂, less this stack's.", "check_against_measurements": "This method missed its check: for six elements, differences between mean shifts were 0.32 V off, where 0.25 was allowed and predicting no change gives 0.44. That supports a large change's direction, and not its size. The other quantities are unchecked. No measured shift was compared for Po. Measured with Ti alone, in other stacks: about +0.25 V for 1 nm of its oxide (Maeng et al., Applied Physics Letters 96, 082905, 2010).", "limits": "There is no silicon channel, gate metal or fixed charge, and the layer was put at the interface by hand. The potentials have no explicit long-range electrostatics. PET-MAD's energies favour large dipoles more than r²SCAN's do, so it probably exaggerates differences between layers. The slab's free faces can set its gap. The melt's height is fixed by an assumed volume for each oxide, which the added thickness mostly repeats.", "note": "This is one small glass. Its step scatters from glass to glass by 0.6 to 1.2 V, depending on the layer, so only the mean of many is a prediction. A state's shares are as the DFT code divides it among the atoms, and another division would give other shares.", "zero_of_the_shifts": "The blank only adds HfO₂ to HfO₂, which should shift nothing, yet its vacuum step lies 0.26 ± 0.05 V from that of the stack with no layer, for an unknown cause. So the zero of these shifts is unsure by about that much, and those from the blank were mostly more negative than the measured ones.", "threshold_shift_of_all_cells_V": {"mean": -0.823, "standard_error": 0.069, "cells": 125, "mean_from_the_stack_with_no_layer": -0.55}, "r2SCAN": {"vacuum_step_hafnia_less_silica_eV": -1.332, "slab_gap_eV": 3.581, "highest_filled_state_shares": {"O": 0.92, "Si": 0.0, "Hf": 0.04, "Ti": 0.01, "Po": 0.03}, "lowest_empty_state_shares": {"O": 0.44, "Si": 0.01, "Hf": 0.09, "Ti": 0.07, "Po": 0.39}, "threshold_shift_V": -0.343, "largest_force_left_eV_per_angstrom": 0.111, "dopants": {"Po": {"effective_coordination_number": 3.98, "oxygen_bond_angstrom": 2.107, "share_of_its_oxygens_on_Si": 0.12, "share_of_its_oxygens_on_Hf": 0.75}, "Ti": {"effective_coordination_number": 4.75, "oxygen_bond_angstrom": 1.893, "share_of_its_oxygens_on_Si": 0.06, "share_of_its_oxygens_on_Hf": 0.71}}, "Si_O_Si_bridges": 45, "oxygens_on_one_Si": 6, "O_O_bonds": 0}, "structure_from_the_learned_potentials": {"cell_angstrom": [10.5, 10.5, 30.0], "elements": "O O O Si O O O Si Si Si O O O O Si O O O O O O O O O O Si Si O O O Si Si O Si O O Si O O O Si Si Si O Si O O Si O O O O O O O O Si O Si O O Si Si O Si O Si Si O Si O O O Hf O O Hf O O Hf O O O Hf O O Hf Hf Hf O O Hf Hf O O O Hf Hf O O O O O O O Hf O Hf Hf Hf O O O O O O O Hf O O Hf O O Hf O Hf O O O Hf Hf O Hf O O O O O O O O Hf Hf O Ti O Po O Po O Ti Ti O O O O O O Ti Po O Po O O O O O O", "tags": "100111011010110110000010100110101110001000001010011100100010110000110111221221111112122221112211212222122111121212221111221121111111212112222121111111111111111111111111", "positions_angstrom": [[8.951, 9.388, 12.146], [8.244, 7.063, 5.448], [1.873, 1.411, 7.267], [2.783, 4.115, 13.615], [3.058, 5.483, 12.771], [2.502, 6.296, 10.405], [1.326, 9.439, 7.536], [6.749, 5.961, 10.992], [9.788, 2.792, 9.854], [7.905, 9.722, 8.743], [8.448, 2.296, 10.668], [9.821, 8.393, 6.726], [7.454, 7.275, 11.601], [2.134, 4.503, 15.05], [4.308, 3.884, 6.656], [2.448, 0.995, 11.75], [5.964, 2.946, 10.178], [9.495, 9.501, 9.073], [7.973, 9.884, 5.532], [5.726, 4.216, 5.933], [7.394, 2.097, 5.8], [3.8, 10.243, 7.761], [10.433, 1.107, 12.504], [7.485, 3.846, 7.849], [7.226, 5.828, 9.465], [7.238, 3.66, 6.236], [0.405, 1.994, 7.016], [6.505, 3.73, 15.407], [7.234, 4.581, 11.762], [1.698, 5.361, 8.003], [4.831, 9.39, 13.174], [2.68, 9.256, 8.384], [3.649, 3.978, 10.744], [2.416, 9.89, 11.474], [0.671, 2.69, 10.651], [7.784, 0.582, 7.862], [1.443, 4.853, 6.472], [3.001, 4.612, 5.962], [6.7, 2.205, 12.724], [8.394, 4.509, 5.458], [8.338, 4.94, 8.707], [3.43, 1.327, 7.656], [1.965, 6.646, 8.942], [0.536, 7.417, 8.999], [7.506, 8.914, 11.632], [4.382, 4.26, 8.26], [9.462, 4.37, 9.684], [0.031, 8.687, 8.129], [7.431, 8.528, 7.704], [2.316, 9.674, 9.888], [4.606, 0.346, 13.815], [6.352, 9.391, 12.623], [0.649, 3.451, 6.379], [0.347, 5.81, 5.669], [7.167, 9.577, 10.162], [4.195, 2.248, 6.569], [9.213, 5.822, 5.984], [9.158, 5.789, 7.611], [7.096, 2.951, 11.359], [9.852, 1.128, 6.136], [3.781, 9.194, 11.948], [1.191, 1.978, 11.994], [8.248, 0.815, 6.308], [3.086, 7.684, 8.323], [8.273, 8.459, 6.289], [10.147, 2.132, 8.412], [3.613, 5.514, 11.254], [4.497, 3.272, 9.573], [3.798, 1.894, 9.128], [10.279, 10.012, 12.832], [1.093, 9.28, 12.188], [5.129, 6.116, 11.148], [9.232, 1.014, 22.277], [5.309, 9.85, 22.977], [4.25, 3.442, 13.698], [4.035, 2.708, 24.175], [5.508, 6.171, 22.665], [10.499, 9.809, 20.21], [9.562, 7.91, 21.75], [3.187, 4.132, 16.847], [8.466, 6.684, 19.168], [1.668, 6.958, 20.838], [4.923, 3.827, 17.885], [2.928, 7.733, 23.921], [3.579, 2.366, 16.074], [1.14, 4.384, 22.482], [5.402, 2.638, 22.635], [7.862, 0.971, 23.813], [0.471, 6.38, 22.465], [1.023, 3.86, 17.244], [1.642, 3.164, 12.982], [4.316, 0.594, 20.125], [2.688, 4.387, 23.784], [3.489, 9.688, 24.37], [8.904, 3.773, 21.974], [7.333, 6.675, 21.651], [0.07, 2.582, 22.742], [9.224, 1.77, 19.413], [6.108, 8.119, 23.466], [6.957, 5.958, 24.162], [3.894, 4.291, 22.139], [6.423, 4.356, 22.258], [4.454, 5.554, 15.78], [8.822, 9.492, 23.775], [1.234, 8.328, 23.012], [6.975, 3.987, 17.565], [2.516, 7.264, 16.266], [1.38, 10.36, 18.704], [0.667, 4.403, 19.296], [8.083, 7.592, 23.336], [3.666, 9.847, 16.347], [9.231, 2.641, 24.294], [1.012, 9.759, 16.729], [1.557, 2.717, 24.347], [1.659, 6.142, 24.226], [1.212, 0.725, 22.806], [5.192, 9.428, 20.837], [10.348, 7.586, 19.654], [10.174, 5.627, 20.67], [4.841, 6.25, 20.509], [10.32, 9.821, 22.213], [3.962, 7.761, 22.263], [0.363, 2.547, 20.516], [4.553, 4.321, 19.912], [6.246, 0.028, 24.552], [8.163, 5.08, 20.564], [0.564, 6.18, 18.312], [8.005, 0.149, 19.309], [8.487, 0.034, 16.365], [3.261, 8.007, 20.29], [5.506, 2.009, 14.344], [5.415, 0.355, 18.449], [7.994, 4.284, 23.66], [4.34, 7.912, 18.56], [6.525, 0.91, 22.248], [1.684, 8.342, 18.718], [7.7, 2.173, 17.921], [6.756, 2.723, 24.143], [9.387, 6.017, 23.672], [3.912, 0.912, 22.299], [4.113, 5.999, 24.184], [8.392, 7.002, 16.921], [2.788, 1.107, 23.945], [4.963, 2.47, 20.552], [10.148, 0.413, 15.986], [4.627, 8.088, 14.131], [10.37, 4.216, 15.595], [10.144, 2.2, 15.418], [6.356, 7.697, 19.206], [6.633, 4.34, 19.573], [4.26, 0.878, 16.994], [0.858, 7.764, 16.905], [9.712, 8.335, 17.84], [5.938, 1.095, 16.126], [9.151, 3.841, 19.117], [7.254, 6.776, 15.174], [2.733, 4.356, 19.008], [10.444, 1.177, 18.032], [7.214, 0.275, 17.694], [5.961, 5.458, 14.39], [3.005, 1.11, 18.516], [4.415, 7.924, 16.256], [7.008, 8.714, 17.486], [8.646, 4.892, 16.738], [10.197, 6.834, 15.836], [6.499, 6.208, 17.703], [10.245, 9.928, 14.424], [2.663, 9.931, 20.387]]}, "structure_after_r2SCAN": {"cell_angstrom": [10.5, 10.5, 30.0], "elements": "O O O Si O O O Si Si Si O O O O Si O O O O O O O O O O Si Si O O O Si Si O Si O O Si O O O Si Si Si O Si O O Si O O O O O O O O Si O Si O O Si Si O Si O Si Si O Si O O O Hf O O Hf O O Hf O O O Hf O O Hf Hf Hf O O Hf Hf O O O Hf Hf O O O O O O O Hf O Hf Hf Hf O O O O O O O Hf O O Hf O O Hf O Hf O O O Hf Hf O Hf O O O O O O O O Hf Hf O Ti O Po O Po O Ti Ti O O O O O O Ti Po O Po O O O O O O", "tags": "100111011010110110000010100110101110001000001010011100100010110000110111221221111112122221112211212222122111121212221111221121111111212112222121111111111111111111111111", "positions_angstrom": [[8.895, 9.417, 12.217], [8.244, 7.063, 5.448], [1.873, 1.411, 7.267], [2.834, 4.072, 13.664], [3.067, 5.44, 12.799], [2.497, 6.293, 10.414], [1.326, 9.439, 7.536], [6.742, 5.955, 11.01], [9.778, 2.785, 9.862], [7.905, 9.722, 8.743], [8.43, 2.31, 10.685], [9.821, 8.393, 6.726], [7.43, 7.279, 11.626], [2.254, 4.43, 15.138], [4.308, 3.884, 6.656], [2.418, 0.969, 11.779], [5.946, 2.962, 10.213], [9.495, 9.501, 9.073], [7.973, 9.884, 5.532], [5.726, 4.216, 5.933], [7.394, 2.097, 5.8], [3.8, 10.243, 7.761], [10.418, 1.109, 12.584], [7.485, 3.846, 7.849], [7.235, 5.826, 9.484], [7.238, 3.66, 6.236], [0.405, 1.994, 7.016], [6.601, 3.661, 15.461], [7.231, 4.586, 11.793], [1.698, 5.361, 8.003], [4.815, 9.356, 13.246], [2.68, 9.256, 8.384], [3.614, 3.965, 10.74], [2.386, 9.865, 11.499], [0.636, 2.678, 10.705], [7.784, 0.582, 7.862], [1.443, 4.853, 6.472], [3.001, 4.612, 5.962], [6.697, 2.216, 12.773], [8.394, 4.509, 5.458], [8.338, 4.94, 8.707], [3.43, 1.327, 7.656], [1.965, 6.646, 8.942], [0.536, 7.417, 8.999], [7.477, 8.92, 11.646], [4.382, 4.26, 8.26], [9.465, 4.363, 9.678], [0.031, 8.687, 8.129], [7.431, 8.528, 7.704], [2.36, 9.652, 9.908], [4.618, 0.312, 13.91], [6.293, 9.399, 12.595], [0.649, 3.451, 6.379], [0.347, 5.81, 5.669], [7.171, 9.57, 10.165], [4.195, 2.248, 6.569], [9.213, 5.822, 5.984], [9.158, 5.789, 7.611], [7.082, 2.954, 11.396], [9.852, 1.128, 6.136], [3.696, 9.147, 12.084], [1.176, 1.966, 12.043], [8.248, 0.815, 6.308], [3.086, 7.684, 8.323], [8.273, 8.459, 6.289], [10.147, 2.132, 8.412], [3.595, 5.493, 11.269], [4.489, 3.272, 9.577], [3.798, 1.894, 9.128], [10.256, 10.006, 12.872], [1.024, 9.273, 12.15], [5.118, 6.086, 11.166], [9.42, 0.853, 22.384], [5.497, 9.69, 23.084], [4.31, 3.418, 13.741], [4.223, 2.547, 24.282], [5.696, 6.01, 22.772], [10.692, 9.667, 20.316], [9.746, 7.76, 21.86], [3.333, 4.034, 16.93], [8.603, 6.542, 19.289], [1.835, 6.817, 20.928], [5.058, 3.605, 17.977], [3.116, 7.573, 24.028], [3.754, 2.287, 16.103], [1.328, 4.223, 22.589], [5.59, 2.477, 22.742], [8.05, 0.81, 23.92], [0.659, 6.219, 22.572], [1.192, 3.724, 17.347], [1.664, 3.134, 13.048], [4.488, 0.446, 20.23], [2.876, 4.226, 23.891], [3.677, 9.528, 24.477], [9.088, 3.614, 22.079], [7.515, 6.518, 21.748], [0.258, 2.421, 22.849], [9.396, 1.612, 19.55], [6.296, 7.958, 23.573], [7.145, 5.798, 24.269], [4.082, 4.13, 22.246], [6.611, 4.196, 22.365], [4.588, 5.474, 15.937], [9.01, 9.331, 23.882], [1.422, 8.168, 23.119], [7.094, 3.813, 17.641], [2.643, 7.204, 16.329], [1.556, 10.23, 18.791], [0.85, 4.262, 19.407], [8.271, 7.432, 23.443], [3.805, 9.784, 16.515], [9.419, 2.48, 24.401], [1.13, 9.639, 16.814], [1.745, 2.556, 24.454], [1.847, 5.981, 24.333], [1.4, 0.564, 22.913], [5.375, 9.256, 20.91], [10.507, 7.442, 19.756], [10.345, 5.479, 20.779], [5.03, 6.099, 20.588], [10.508, 9.66, 22.32], [4.15, 7.6, 22.37], [0.563, 2.384, 20.625], [4.726, 4.157, 20.018], [6.434, -0.133, 24.659], [8.345, 4.907, 20.65], [0.701, 6.035, 18.414], [8.174, -0.027, 19.413], [8.626, -0.123, 16.47], [3.435, 7.846, 20.383], [5.533, 1.961, 14.429], [5.579, 0.235, 18.544], [8.182, 4.124, 23.767], [4.504, 7.763, 18.642], [6.713, 0.749, 22.355], [1.83, 8.206, 18.8], [7.875, 2.026, 18.066], [6.944, 2.562, 24.25], [9.575, 5.856, 23.779], [4.1, 0.751, 22.406], [4.301, 5.838, 24.291], [8.518, 6.85, 17.031], [2.976, 0.946, 24.052], [5.139, 2.312, 20.659], [10.276, 0.287, 16.066], [4.733, 8.073, 14.243], [10.508, 4.092, 15.727], [10.274, 2.086, 15.562], [6.507, 7.514, 19.317], [6.801, 4.17, 19.658], [4.43, 0.827, 17.11], [0.98, 7.642, 16.997], [9.84, 8.187, 17.941], [6.078, 1.036, 16.205], [9.35, 3.682, 19.243], [7.368, 6.653, 15.281], [2.922, 4.291, 19.096], [10.606, 1.039, 18.163], [7.377, 0.128, 17.812], [6.042, 5.391, 14.52], [3.17, 1.022, 18.643], [4.532, 7.871, 16.364], [7.123, 8.548, 17.593], [8.796, 4.717, 16.845], [10.325, 6.674, 15.949], [6.662, 6.008, 17.813], [10.316, 9.858, 14.462], [2.849, 9.768, 20.465]]}, "run_times": ["melt and quench of 2 cells with the learned potential PET-MAD, 64 runs (168 atoms): 2,137 to 4,847 s each on 4 vCPUs (AMD EPYC, Intel Xeon).", "r²SCAN relaxation, 127 runs (168 atoms): 443 to 2,405 s each on 16 vCPUs (AMD EPYC, Intel Xeon).", "HSE06 single point, 4 runs (168 atoms): 873 to 1,854 s each on 16 vCPUs (AMD EPYC, Intel Xeon)."]}